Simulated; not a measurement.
{"formula": "Hf2TiAl", "space_group": "P4/mmm", "property": "orbital make-up of the electronic states", "method": {"name": "r²SCAN, with Löwdin's projections of the states", "program": "our DFT code", "known_error": "In our tests on 61 crystals, our DFT code and VASP agreed within 0.05 eV on a centre and 1 point on a share nine times in ten, but another choice of orbitals often changes a share by 10 to 60% of itself, and typically moves a centre by 0.1 eV, or by 0.3 for an early metal's d and 0.7 for a metal's p."}, "notes": ["Our DFT code projects the states on free atoms' orbitals, made orthogonal by Löwdin's method, and our own script averages over energy, so counts and shares are approximate.", "A shell's centre is the mean energy of the middle 80% of its filled states, over all its element's atoms, and its marks are the means around their 10% and 90% points. Its count includes its share of the bonds, so a formally empty shell has one too.", "Energies are from the Fermi level, and states are counted down to −17 eV. A shell may have gaps between its marks, so its centre is a mean and needn't be a level. Weight in a distant band can pull a mark far out, and the centre too.", "Densities of states are of both spins, and are converged to about 5%, except beside narrow peaks and in dips. Those at the Fermi level are averaged over about 0.1 eV, so beside a steep edge they take in its tail.", "The rest of the states lies in shells that aren't named, such as most elements' outer s, or in no orbital, as between the atoms. Most metals' empty p shells aren't projected on, so their neighbours' counts and shares take in part of that weight.", "These states are calculated without spin–orbit coupling, which would split Hf 5d."], "caution": "The crystal's structure or ground state is in some doubt; see the notes after the results.", "structure": {"cell": {"a": 4.266, "c": 4.169}, "sites": [["Hf", "2e", 0, 0.5, 0.5], ["Ti", "1a", 0, 0, 0], ["Al", "1c", 0.5, 0.5, 0]], "relaxed_in": "r²SCAN", "starting_structure": "a calculated one from the Alexandria database"}, "values": {"filled_shells": {"Hf 5d": {"electrons_per_atom": 3.2, "centre_eV": -1.76, "lower_mark_eV": -4.2, "upper_mark_eV": -0.4}, "Ti 3d": {"electrons_per_atom": 2.8, "centre_eV": -1.29, "lower_mark_eV": -3.2, "upper_mark_eV": -0.2}, "Al 3p": {"electrons_per_atom": 2.4, "centre_eV": -2.63, "lower_mark_eV": -4.9, "upper_mark_eV": -1.1}}, "states_at_the_fermi_level_per_eV_per_atom": 0.81, "mean_states_per_eV_per_atom_in_ranges_from_the_fermi_level": {"−1.5 to 0 eV": 0.85, "−0.3 to 0 eV": 0.83, "0 to 0.3 eV": 0.7, "0 to 1.5 eV": 0.88}, "shares_at_the_fermi_level_percent": {"Hf 5d": 50, "Ti 3d": 33, "Al 3p": 6, "the rest": 11}, "states_at_the_fermi_level_per_eV_per_atom_of_its_element": {"Hf 5d": 0.81, "Ti 3d": 1.06, "Al 3p": 0.2}}, "ground_state": {"method": "r²SCAN", "program": "our DFT code", "energy_above_hull_meV_per_atom": 35, "magnetic_order": "antiferromagnetic", "kind_of_order_is_decided_in_this_method": false}, "notes_on_the_results": {"notes": ["Within 1.5 eV of the Fermi level the density of states, per eV and atom and averaged over about 0.1 eV, is highest (1.49) at +0.55 eV. It stays above half of that from +0.23 to +1.03 eV. Within 1.5 eV of the Fermi level it is lowest (0.23) at +1.30 eV.", "The remaining notes are on the crystal's structure and ground state.", "The magnetic order is undecided, since the lowest states are too close to rank with confidence. Only some starts reach its moments, and DFT often gives such a metal moments that the real one lacks, so this one's may not be real."]}, "run_times": {"this_property": ["Our DFT code, r²SCAN single point with density of states (8 atoms, 288 k-points, 2,048-point k-mesh for the density of states, spin-polarised): 47 s on 16 vCPUs (AMD EPYC)."]}}